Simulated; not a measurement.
{"material": "amorphous SiO₂/largely crystalline HfO₂ with an oxide layer of 75% B and 25% La", "family": "dipole layers between amorphous silica and largely crystalline hafnia", "design": {"dopant": "B", "codopant": "La", "share": 25}, "added_cations_1e14_per_cm2": {"B": 5.44, "La": 1.81}, "method": "Learned potentials made this structure. NEP89 quenched the two films, and PET-MAD relaxed them, and then, with every mass set to 25 u, melted the middle of the stack at 5000 K, held it at 3200 K for 4.5 ps, cooled it to 1400 K in 9 ps and then to 100 K, and relaxed it. r²SCAN at 500 eV (PAW, Γ point, dipole correction) then relaxed it for up to 12 steps, towards 0.12 eV/Å. Atoms tagged 0 stayed where the potentials put them, and those tagged 2 moved as one body. The undoped stacks' and crystalline oxides' values were calculated beforehand in the DFT code, with the same PAW files. A threshold shift is the vacuum step of a blank, which is the same stack with a layer of HfO₂, less this stack's.", "check_against_measurements": "This method missed its check: for six elements, differences between mean shifts were 0.32 V off, where 0.25 was allowed and predicting no change gives 0.44. That supports a large change's direction, and not its size. The other quantities are unchecked.", "limits": "There is no silicon channel, gate metal or fixed charge, and the layer was put at the interface by hand. The potentials have no explicit long-range electrostatics. PET-MAD's energies favour large dipoles more than r²SCAN's do, so it probably exaggerates differences between layers. The slab's free faces can set its gap. The melt's height is fixed by an assumed volume for each oxide, which the added thickness mostly repeats.", "note": "This is one small glass. Its step scatters from glass to glass by 0.6 to 1.2 V, depending on the layer, so only the mean of many is a prediction. A state's shares are as the DFT code divides it among the atoms, and another division would give other shares.", "zero_of_the_shifts": "The blank only adds HfO₂ to HfO₂, which should shift nothing, yet its vacuum step lies 0.26 ± 0.05 V from that of the stack with no layer, for an unknown cause. So the zero of these shifts is unsure by about that much, and those from the blank were mostly more negative than the measured ones.", "threshold_shift_of_all_cells_V": {"mean": -0.348, "standard_error": 0.078, "cells": 126, "mean_from_the_stack_with_no_layer": -0.085}, "r2SCAN": {"vacuum_step_hafnia_less_silica_eV": -1.426, "slab_gap_eV": 3.913, "highest_filled_state_shares": {"Si": 0.0, "O": 0.93, "Hf": 0.02, "La": 0.03, "B": 0.03}, "lowest_empty_state_shares": {"Si": 0.0, "O": 0.4, "Hf": 0.6, "La": 0.0, "B": 0.0}, "threshold_shift_V": -0.369, "largest_force_left_eV_per_angstrom": 0.134, "dopants": {"B": {"effective_coordination_number": 2.95, "oxygen_bond_angstrom": 1.369, "share_of_its_oxygens_on_Si": 0.21, "share_of_its_oxygens_on_Hf": 0.43}, "La": {"effective_coordination_number": 4.11, "oxygen_bond_angstrom": 2.346, "share_of_its_oxygens_on_Si": 0.12, "share_of_its_oxygens_on_Hf": 0.62}}, "Si_O_Si_bridges": 46, "oxygens_on_one_Si": 4, "O_O_bonds": 0}, "structure_from_the_learned_potentials": {"cell_angstrom": [10.5, 10.5, 29.0], "elements": "Si O O Si O O Si O O O O O O O O O O O Si Si O Si O O O O Si Si O O Si O O Si Si O Si O Si Si O O O O Si Si O O O O O O O Si Si O O O Si Si Si O O Si O O O Si O O O Si O O O O Hf O O O O Hf O O O O Hf O O O O O O Hf O Hf O O Hf O O O O Hf Hf Hf Hf Hf O Hf Hf Hf Hf O Hf Hf Hf O Hf O O O O Hf O Hf O O O O O O O O O O Hf O O Hf O Hf O O La O B O O B B O O O B La O O B O B O O O", "tags": "00100110100011011001000010011011101100100111100001101101110010010111010111121121111211222212122221221222112121112122112211122111221212221122211211111111111111111111", "positions_angstrom": [[9.808, 4.388, 6.101], [6.827, 3.411, 7.895], [10.181, 6.91, 11.995], [0.954, 9.727, 6.548], [6.502, 7.398, 5.552], [4.892, 6.799, 10.005], [2.926, 4.433, 9.157], [2.878, 5.903, 8.457], [8.567, 7.588, 9.897], [0.759, 0.532, 5.563], [5.803, 4.938, 6.104], [9.678, 7.114, 7.556], [3.666, 3.877, 13.098], [4.633, 1.113, 11.662], [9.866, 4.404, 7.716], [3.072, 8.409, 9.223], [9.309, 1.47, 11.996], [4.779, 7.23, 7.389], [6.358, 0.833, 6.536], [8.67, 0.204, 11.219], [8.28, 4.0, 5.707], [10.03, 7.358, 5.993], [0.396, 3.266, 5.608], [7.738, 0.859, 7.435], [6.03, 4.521, 10.293], [0.888, 8.255, 5.867], [6.811, 3.658, 6.298], [9.722, 8.088, 10.929], [2.546, 9.963, 11.294], [4.859, 0.7, 7.252], [10.46, 4.215, 9.225], [2.183, 7.174, 11.383], [7.086, 2.649, 11.816], [3.263, 0.778, 7.687], [5.808, 3.401, 9.13], [3.38, 4.775, 10.694], [3.914, 7.117, 8.732], [10.159, 9.804, 7.57], [6.154, 1.456, 11.197], [6.037, 6.415, 6.747], [4.265, 3.652, 8.714], [1.286, 4.75, 12.278], [5.976, 1.895, 9.656], [1.516, 3.635, 9.069], [4.867, 5.468, 10.93], [0.844, 1.93, 6.413], [7.196, 6.24, 7.906], [6.655, 10.052, 5.555], [10.175, 5.834, 5.426], [2.296, 2.2, 11.52], [0.369, 5.647, 9.936], [2.39, 1.992, 6.976], [0.538, 8.624, 10.131], [3.173, 0.947, 10.933], [7.415, 8.677, 5.95], [9.193, 9.307, 11.829], [9.408, 3.458, 10.244], [3.207, 0.974, 9.305], [9.21, 0.554, 8.082], [8.287, 7.394, 8.324], [2.194, 3.411, 12.623], [6.299, 2.237, 5.692], [8.869, 8.301, 5.305], [2.119, 8.589, 10.525], [10.222, 1.77, 7.613], [9.016, 4.026, 12.892], [7.052, 0.122, 11.338], [8.724, 3.004, 11.737], [7.6, 8.695, 7.592], [9.061, 0.365, 9.659], [2.43, 9.941, 7.216], [0.976, 6.055, 11.391], [6.247, 3.116, 16.536], [9.715, 7.833, 19.356], [6.229, 5.444, 20.049], [6.278, 8.988, 23.684], [6.204, 4.207, 18.23], [2.891, 0.033, 16.34], [2.78, 8.99, 23.686], [9.475, 4.0, 16.054], [2.818, 0.108, 19.855], [0.956, 6.878, 19.439], [1.121, 5.423, 18.021], [4.524, 6.585, 21.681], [0.858, 2.97, 18.383], [6.531, 7.931, 19.512], [4.523, 2.587, 23.257], [9.776, 6.549, 23.642], [1.026, 9.31, 21.872], [2.776, 3.736, 23.695], [4.141, 2.808, 17.946], [6.274, 1.294, 23.628], [4.559, 8.246, 18.049], [2.777, 10.425, 22.152], [1.019, 1.339, 21.672], [6.278, 10.425, 22.155], [4.522, 1.334, 21.672], [1.452, 7.976, 17.495], [9.778, 10.429, 22.158], [9.778, 8.992, 23.69], [7.914, 5.408, 18.019], [4.527, 9.308, 21.866], [8.027, 1.338, 21.676], [4.528, 7.841, 23.262], [1.111, 1.37, 19.549], [7.933, 1.333, 19.528], [1.024, 2.587, 23.262], [4.679, 1.612, 16.255], [6.271, 3.736, 23.685], [2.668, 4.118, 18.586], [8.129, 6.68, 19.602], [9.796, 4.319, 17.937], [8.029, 7.841, 23.263], [7.024, 8.284, 16.598], [6.275, 5.176, 22.161], [2.775, 5.176, 22.168], [4.564, 6.819, 19.542], [8.553, 2.791, 18.327], [1.027, 7.843, 23.267], [9.774, 1.297, 23.633], [1.316, 2.792, 13.845], [2.774, 2.656, 20.002], [4.789, 0.311, 17.929], [9.776, 5.179, 22.169], [8.03, 6.587, 21.68], [2.887, 9.302, 18.14], [9.787, 0.588, 20.016], [6.242, 0.144, 20.035], [8.027, 4.061, 21.875], [8.03, 9.31, 21.87], [2.805, 5.43, 20.069], [2.777, 6.548, 23.638], [7.743, 0.314, 17.817], [2.772, 1.294, 23.623], [1.026, 4.063, 21.88], [6.28, 6.546, 23.633], [6.336, 9.352, 18.078], [7.521, 6.682, 14.905], [4.522, 4.058, 21.87], [8.025, 2.59, 23.262], [9.774, 3.738, 23.694], [4.53, 1.544, 19.589], [6.232, 2.699, 19.58], [1.022, 6.59, 21.684], [8.08, 1.854, 15.935], [3.137, 2.443, 15.315], [1.857, 2.225, 14.954], [0.709, 6.819, 15.483], [3.006, 7.513, 15.856], [1.665, 0.57, 16.587], [1.657, 7.36, 16.218], [5.276, 7.429, 15.292], [2.707, 7.922, 19.72], [4.482, 5.35, 18.112], [4.054, 6.879, 15.239], [9.47, 5.714, 14.414], [4.985, 5.75, 12.514], [1.013, 1.414, 15.725], [4.171, 5.111, 13.436], [9.796, 5.313, 19.988], [6.643, 7.43, 15.576], [1.142, 0.24, 17.826], [6.17, 0.836, 15.323], [3.802, 5.667, 14.608]]}, "structure_after_r2SCAN": {"cell_angstrom": [10.5, 10.5, 29.0], "elements": "Si O O Si O O Si O O O O O O O O O O O Si Si O Si O O O O Si Si O O Si O O Si Si O Si O Si Si O O O O Si Si O O O O O O O Si Si O O O Si Si Si O O Si O O O Si O O O Si O O O O Hf O O O O Hf O O O O Hf O O O O O O Hf O Hf O O Hf O O O O Hf Hf Hf Hf Hf O Hf Hf Hf Hf O Hf Hf Hf O Hf O O O O Hf O Hf O O O O O O O O O O Hf O O Hf O Hf O O La O B O O B B O O O B La O O B O B O O O", "tags": "00100110100011011001000010011011101100100111100001101101110010010111010111121121111211222212122221221222112121112122112211122111221212221122211211111111111111111111", "positions_angstrom": [[9.808, 4.388, 6.101], [6.827, 3.411, 7.895], [10.188, 6.853, 12.026], [0.954, 9.727, 6.548], [6.502, 7.398, 5.552], [4.91, 6.792, 9.985], [2.931, 4.436, 9.158], [2.878, 5.903, 8.457], [8.574, 7.548, 9.902], [0.759, 0.532, 5.563], [5.803, 4.938, 6.104], [9.678, 7.114, 7.556], [3.759, 3.864, 13.06], [4.646, 1.073, 11.648], [9.866, 4.404, 7.716], [3.062, 8.394, 9.24], [9.322, 1.397, 11.983], [4.779, 7.23, 7.389], [6.358, 0.833, 6.536], [8.662, 0.142, 11.204], [8.28, 4.0, 5.707], [10.03, 7.358, 5.993], [0.396, 3.266, 5.608], [7.738, 0.859, 7.435], [6.045, 4.498, 10.29], [0.888, 8.255, 5.867], [6.811, 3.658, 6.298], [9.723, 8.024, 10.954], [2.537, 9.94, 11.298], [4.859, 0.7, 7.252], [10.477, 4.176, 9.215], [2.18, 7.14, 11.408], [7.117, 2.604, 11.769], [3.263, 0.778, 7.687], [5.806, 3.387, 9.126], [3.393, 4.787, 10.688], [3.914, 7.117, 8.732], [10.159, 9.804, 7.57], [6.16, 1.418, 11.17], [6.037, 6.415, 6.747], [4.265, 3.652, 8.714], [1.34, 4.7, 12.345], [5.964, 1.874, 9.637], [1.535, 3.62, 9.044], [4.889, 5.464, 10.908], [0.844, 1.93, 6.413], [7.196, 6.24, 7.906], [6.655, 10.052, 5.555], [10.175, 5.834, 5.426], [2.33, 2.188, 11.516], [0.377, 5.575, 9.992], [2.39, 1.992, 6.976], [0.531, 8.578, 10.154], [3.18, 0.916, 10.931], [7.415, 8.677, 5.95], [9.177, 9.252, 11.836], [9.426, 3.367, 10.187], [3.207, 0.957, 9.305], [9.21, 0.554, 8.082], [8.287, 7.394, 8.324], [2.279, 3.366, 12.659], [6.299, 2.237, 5.692], [8.869, 8.301, 5.305], [2.111, 8.552, 10.547], [10.222, 1.77, 7.613], [9.113, 3.953, 12.804], [7.046, 0.077, 11.308], [8.756, 2.927, 11.678], [7.6, 8.695, 7.592], [9.056, 0.32, 9.65], [2.43, 9.941, 7.216], [0.99, 5.996, 11.442], [6.465, 2.603, 16.575], [10.064, 7.384, 19.432], [6.614, 4.946, 19.994], [6.61, 8.486, 23.624], [6.692, 3.727, 18.21], [3.238, -0.394, 16.22], [3.112, 8.488, 23.626], [9.706, 3.566, 16.019], [3.142, -0.417, 19.758], [1.284, 6.382, 19.418], [1.457, 4.942, 17.953], [4.856, 6.083, 21.622], [1.094, 2.487, 18.408], [6.866, 7.445, 19.462], [4.855, 2.085, 23.198], [10.108, 6.047, 23.583], [1.358, 8.807, 21.813], [3.108, 3.233, 23.635], [4.159, 2.119, 17.779], [6.606, 0.792, 23.569], [4.901, 7.718, 18.014], [3.109, 9.922, 22.092], [1.351, 0.837, 21.613], [6.61, 9.923, 22.096], [4.854, 0.832, 21.612], [1.563, 7.555, 17.532], [10.11, 9.927, 22.099], [10.11, 8.49, 23.63], [8.302, 5.037, 17.936], [4.859, 8.805, 21.807], [8.359, 0.836, 21.616], [4.86, 7.339, 23.202], [1.436, 0.857, 19.487], [8.224, 0.876, 19.482], [1.356, 2.085, 23.203], [4.957, 1.097, 16.106], [6.603, 3.234, 23.626], [2.97, 3.587, 18.546], [8.477, 6.245, 19.572], [10.129, 3.871, 17.897], [8.361, 7.339, 23.203], [7.349, 7.891, 16.51], [6.607, 4.673, 22.102], [3.107, 4.674, 22.108], [4.892, 6.273, 19.477], [8.732, 2.459, 18.355], [1.359, 7.341, 23.208], [10.106, 0.794, 23.573], [1.541, 2.681, 13.939], [3.09, 2.17, 19.995], [5.137, -0.219, 17.813], [10.108, 4.677, 22.109], [8.362, 6.085, 21.621], [3.2, 8.751, 17.988], [10.098, 0.134, 19.938], [6.57, -0.349, 19.968], [8.359, 3.559, 21.816], [8.362, 8.808, 21.81], [3.127, 4.939, 20.014], [3.109, 6.046, 23.579], [8.073, -0.13, 17.777], [3.104, 0.792, 23.564], [1.358, 3.56, 21.821], [6.612, 6.043, 23.573], [6.65, 8.885, 18.049], [7.454, 6.223, 14.819], [4.854, 3.556, 21.81], [8.357, 2.087, 23.203], [10.106, 3.236, 23.635], [4.792, 1.012, 19.48], [6.453, 2.19, 19.491], [1.354, 6.088, 21.625], [8.366, 1.4, 15.889], [3.552, 1.894, 14.932], [2.212, 1.885, 14.834], [0.897, 6.488, 15.442], [3.157, 7.33, 15.959], [2.043, 0.192, 16.493], [1.783, 7.028, 16.238], [5.403, 7.417, 15.301], [3.038, 7.414, 19.607], [4.845, 4.74, 18.113], [4.223, 6.783, 15.256], [9.525, 5.403, 14.497], [5.045, 5.761, 12.484], [1.413, 1.095, 15.668], [4.288, 5.077, 13.411], [10.127, 4.83, 19.924], [6.774, 7.136, 15.508], [1.504, -0.175, 17.709], [6.519, 0.409, 15.183], [3.981, 5.586, 14.625]]}, "run_times": ["melt and quench of 2 cells with the learned potential PET-MAD, 64 runs (164 atoms): 2,804 to 8,060 s each on 4 vCPUs (AMD EPYC, Intel Xeon).", "r²SCAN relaxation, 128 runs (164 atoms): 140 to 1,223 s each on 16 vCPUs (AMD EPYC, Intel Xeon).", "HSE06 single point, 4 runs (164 atoms): 433 to 554 s each on 16 vCPUs (AMD EPYC)."]}